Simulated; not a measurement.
{"formula": "KGdW2O8", "space_group": "C2/c", "property": "magnetic ordering temperature, exchange couplings and magnons", "method": {"name": "r²SCAN fit to collinear orders' energies, with a classical Monte Carlo", "program": "The DFT code and UppASD 6.0.2", "known_error": "Our tests had too few crystals with such spins to give its error."}, "notes": ["These values belong to the calculated collinear order, which may well not be the real one, and another order would have others.", "The couplings are from the energies of collinear orders, with the relaxed crystal held. 16 runs were made, in cells of up to 48 atoms. The k-meshes have 16 to 27 points.", "The magnons are from linear spin-wave theory without anisotropy.", "The Curie–Weiss temperature is much rougher than an ordering temperature, and can have the wrong sign where couplings compete.", "A coupling's neighbours are the number of such pairs that an atom of its first site has, on average.", "With the same couplings, quantum spins S would have mean-field and Curie–Weiss temperatures (S + 1)/S times as large as these classical ones.", "The model leaves out the spins' dipolar energy, which matters where they order at a few kelvin.", "The values leave out spin–orbit coupling.", "The remaining notes are on the crystal's structure and ground state.", "In a wide-gap oxide of Ti, V, Nb, Ta, Mo or W, the gap in r²SCAN is typically 0 to 15% below the measured edge of absorption, by our tests.", "r²SCAN can choose the wrong magnetic order, or give one to a crystal that really has none."], "caution": "The crystal's structure or ground state is in some doubt; see the notes after the results.", "values": {"neel_temperature_K": 0.42, "mean_field_temperature_K": 0.84, "curie_weiss_temperature_K": -0.77, "model_keeps_the_order": true, "magnon_bandwidth_meV": 0.069, "fastest_magnon_speed_km_per_s": 0.035, "slowest_magnon_speed_km_per_s": 0.02, "mean_spins_with_what_they_induce_μB": {"Gd": 7.0}, "chief_couplings": [{"pair": "Gd–Gd", "distance_Å": 4.09, "neighbours": 2, "spins": "opposed", "J_meV": -0.09}, {"pair": "Gd–Gd", "distance_Å": 6.09, "neighbours": 2, "spins": "opposed", "J_meV": 0.01}, {"pair": "Gd–Gd", "distance_Å": 6.85, "neighbours": 2, "spins": "opposed", "J_meV": -0.02}, {"pair": "Gd–Gd", "distance_Å": 7.49, "neighbours": 4, "spins": "parallel", "J_meV": 0.0}, {"pair": "Gd–Gd", "distance_Å": 7.78, "neighbours": 4, "spins": "parallel", "J_meV": 0.0}]}, "structure": {"cell": {"a": 10.718, "b": 10.46, "c": 7.593, "beta": 130.83}, "sites": [["K", "4e", 0, 0.2009, 0.25], ["Gd", "4e", 0, 0.7725, 0.25], ["W", "8f", 0.1954, 0.4993, 0.2361], ["O", "8f", 0.0241, 0.3928, 0.9729], ["O", "8f", 0.1274, 0.0796, 0.6875], ["O", "8f", 0.1904, 0.4256, 0.4428], ["O", "8f", 0.2277, 0.1568, 0.1293]], "relaxed_in": "r²SCAN", "starting_structure": "a measured one from the Crystallography Open Database"}, "ground_state": {"method": "r²SCAN", "program": "dft", "energy_above_hull_meV_per_atom": 0, "magnetic_order": "antiferromagnetic", "kind_of_order_is_decided_in_this_method": false}, "notes_on_the_results": {"notes": ["They are fitted to E = −Σ J e·e over pairs of unit vectors, so a positive J favours parallel spins. There are 7 couplings, out to 8.1 Å, which take in those of longer bonds. Of the couplings, 2 are too small to tell from none, and taken as none. The fit misses the energies by 0.00 meV per spin, where those energies span 0.21 meV per spin.", "All of one atom's couplings add up to: Gd +0.22 meV. In such a sum each counts as positive where it favours this order. In the model, parallel spins lie 0.21 meV per spin above this order, with the structure held.", "In the model this order is stable against every small turn, so no spiral, canting or other order lies lower.", "The remaining notes are on the crystal's structure and ground state.", "The magnetic order is undecided, since the lowest states are too close to rank with confidence.", "The gap depends on the order: in r²SCAN and on the same k-points, another state, with a net moment of 7.0 μB per formula unit, has a gap that is 0.06 eV narrower."]}, "run_times": {"this_property": ["r²SCAN single point, 2 runs (24 atoms, 3×3×3 k-mesh, spin-polarised): 14 to 22 s each on 4 vCPUs (AMD EPYC).", "r²SCAN single point, 14 runs (48 atoms, spin-polarised): from 16 s to 34 s (both of those: 16 k-points) on 16 vCPUs (AMD EPYC), summing to 5.7 min.", "UppASD, classical Heisenberg Monte Carlo temperature scan with the model's ground state and spin waves (2 spins and 14 couplings per cell, supercells of some thousands of spins): 16 s on 16 vCPUs (AMD EPYC).", "Together these used 97 vCPU-minutes."]}}